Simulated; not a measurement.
{"formula": "Ca2BiRhO6", "space_group": "P2_1/c", "property": "Bader charges", "method": {"name": "r²SCAN, with Bader's analysis of the density", "program": "our DFT code", "known_error": "In our tests on over 100 crystals, our DFT code's and VASP's mean charges of an element differed by 0.01 e in the median, and by about 0.3 e at most, in perchlorates, where our DFT code's match a calculation with all the electrons."}, "notes": ["A Bader charge is not an oxidation state: in a salt it's usually smaller, and in an alloy it also counts how the atoms share the space.", "Our own script averages the atoms' charges, and gives any maximum of the density on a bond between two like atoms of a non-metal or metalloid to those atoms.", "The values leave out spin–orbit coupling."], "caution": "The crystal's structure or ground state is in some doubt; see the notes after the results.", "structure": {"cell": {"a": 5.52, "b": 5.738, "c": 9.52, "beta": 124.07}, "sites": [["Ca", "4e", 0.2739, 0.0645, 0.7529], ["Bi", "2a", 0, 0, 0], ["Rh", "2d", 0.5, 0, 0.5], ["O", "4e", 0.1412, 0.044, 0.2584], ["O", "4e", 0.2636, 0.6954, 0.0622], ["O", "4e", 0.3731, 0.2032, 0.0596]], "relaxed_in": "r²SCAN", "starting_structure": "a calculated one from the Alexandria database"}, "values": {"mean_charges_e": {"Ca": 1.6, "Bi": 2.42, "Rh": 1.46, "O": -1.18}, "mean_basin_volumes_Å3": {"Ca": 11.4, "Bi": 13.1, "Rh": 11.7, "O": 12.9}}, "ground_state": {"method": "r²SCAN", "program": "our DFT code", "energy_above_hull_meV_per_atom": 37, "magnetic_order": "none"}, "notes_on_the_results": {"notes": ["The remaining notes are on the crystal's structure and ground state.", "In our tests on compounds of Rh, Ir, Pd, Pt or Au with oxygen or a halogen, so narrow a gap in r²SCAN was typically 45 to 65% narrower than HSE06's, which may itself be too wide."]}, "run_times": {"this_property": ["Our DFT code, r²SCAN single point with Bader charges (20 atoms, 160 k-points): 14 s on 16 vCPUs (AMD EPYC)."]}}